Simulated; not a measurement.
{"formula": "Cs6ZnCl8", "space_group": "R-3", "property": "band gap", "method": {"name": "HSE06, without phonons or spin–orbit coupling, but for the values that name the coupling", "program": "dft"}, "notes": ["HSE06's band edges were sought on its k-mesh, at points where the ground state's bands lie at or near their edges, and where its own levels pointed to a narrower gap. So a place that symmetry doesn't fix is usually taken from those bands, and is only rough.", "Coordinates of k are in the reciprocal axes of the conventional cell."], "structure": {"cell": {"a": 9.677, "c": 19.316}, "sites": [["Cs", "18f", 0.0244, 0.4143, 0.9141], ["Zn", "3a", 0, 0, 0], ["Cl", "6c", 0, 0, 0.3514], ["Cl", "18f", 0.01, 0.2191, 0.0738]], "relaxed_in": "r²SCAN+rVV10", "starting_structure": "a guess, made by putting other elements into a known structure and scaling its cell"}, "values": {"band_gap_eV": 5.77, "gap_type": "indirect", "valence_top_at": "near k = (0.23, −0.2, 1.19)", "conduction_bottom_at": "Γ", "least_direct_gap_eV": 5.84, "least_direct_gap_at": "Γ", "band_gap_with_spin_orbit_eV": 5.73}, "ground_state": {"method": "r²SCAN+rVV10", "program": "dft", "energy_above_hull_meV_per_atom": 86, "band_gap_eV": 4.95, "magnetic_order": "none"}, "notes_on_the_results": {"notes": ["The gap with spin–orbit coupling is HSE06's, less the 0.04 eV that the coupling takes from the gap in r²SCAN on this structure."], "on_the_method": {"known_error": "In our tests on ten ionic halides to which it gave 4 to 6 eV, HSE06 was 1.1 to 2.6 eV narrower than the measured band gap."}}, "run_times": {"this_property": ["HSE06 single point with band energies (15 atoms, 16 k-points, bands at 3 k-points): 38 s on 16 vCPUs (Intel Xeon).", "r²SCAN single point, 2 runs (15 atoms): 9 s (3×3×3 k-mesh) and 18 s (80 k-points) on 4 vCPUs (Intel Xeon).", "r²SCAN single point with band energies (15 atoms, 3×3×3 k-mesh, bands at 43 k-points): 11 s on 16 vCPUs (Intel Xeon).", "r²SCAN single point with band energies (15 atoms, 3×3×3 k-mesh, bands at 18 k-points): 17 s on 4 vCPUs (Intel Xeon).", "r²SCAN+SOC single point with band energies (15 atoms, 3×3×3 k-mesh, with a search for the band edges over many further k-points): 20 s on 16 vCPUs (Intel Xeon).", "Together these used 21 vCPU-minutes.", "Of these, the runs added for a study of the band edges with spin–orbit coupling (methods run: r²SCAN, r²SCAN+SOC) used 11 vCPU-minutes.", "A calculation may also rest on runs that weren't added for it."]}}